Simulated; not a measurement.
{"formula": "Ca3Rh8B6", "space_group": "Fmmm", "property": "phonon-limited electrical resistivity", "method": {"name": "Harmonic phonons and their coupling to the electrons by linear response in r²SCAN, without spin–orbit coupling, and then the Boltzmann equation, whose result our own script scales to the converged plasma energy", "program": "dft", "known_error": "In our tests it gave 0.35 to 1.6 times the measured resistivities of 37 compounds, and typically 0.85 times."}, "notes": ["The mesh of phonons stands for a supercell 12 Å wide. The electrons' smearing of 0.4 eV, with which the phonons were calculated, can hide a weak charge-density wave. For the sums over the Fermi surface, the phonons and their coupling were interpolated onto a much denser mesh.", "The resistivity that is given without an axis is the inverse of the conductivity's mean over directions, the mean free path is a mean too, and the plasma energy a root mean square.", "In our tests on 20 superconductors, λ in r²SCAN was typically 1.5 times the value inferred from experiment."], "caution": "Some of these results are doubtful; see the notes after them.", "values": {"resistivity_300K_microohm_cm": 26, "resistivity_by_axis_300K_microohm_cm": {"a": 23, "b": 24, "c": 32}, "resistivity_rise_300K_percent_per_K": 0.41, "resistivity_77K_microohm_cm": 3.0, "resistivity_of_8nm_wire_along_best_of_three_axes_300K_microohm_cm": 44, "current_weighted_mean_free_path_300K_nm": 9.8, "drude_lifetime_300K_fs": 17, "electronic_thermal_conductivity_by_wiedemann_franz_300K_W_per_m_K": 29, "plasma_energy_eV": 3.4, "plasma_energy_by_axis_eV": {"a": 3.6, "b": 3.2, "c": 3.3}, "root_mean_square_fermi_speed_1e6_m_per_s": 0.46, "states_of_both_spins_at_fermi_level_per_eV_per_atom": 0.27, "electron_phonon_coupling_lambda": 0.34, "transport_electron_phonon_coupling": 0.3, "phonon_energy_below_which_half_of_the_transport_coupling_lies_meV": 21, "phonon_energy_below_which_half_of_the_resistivity_at_77K_lies_meV": 16}, "structure": {"cell": {"a": 5.499, "b": 9.725, "c": 17.01}, "sites": [["Ca", "4a", 0, 0, 0], ["Ca", "8i", 0, 0, 0.1821], ["Rh", "8f", 0.25, 0.25, 0.25], ["Rh", "8i", 0, 0, 0.4136], ["Rh", "16j", 0.25, 0.25, 0.0848], ["B", "8h", 0, 0.3335, 0], ["B", "16m", 0, 0.16, 0.3288]], "relaxed_in": "r²SCAN", "starting_structure": "a measured one from the Crystallography Open Database"}, "ground_state": {"method": "r²SCAN", "program": "dft", "energy_above_hull_meV_per_atom": 0, "magnetic_order": "none"}, "notes_on_the_results": {"notes": ["In μΩ cm, the resistivity is 1207 times the transport coupling, λ_tr, over the square of the plasma energy in eV, times 0.87 for how fully 300 K excites the phonons, and times 0.92 for the rest: the current favours the states that scatter least, and the bands change within kT of the Fermi level. The rise with temperature and the value at 77 K are by Ziman's formula, which at 77 K lay 10 to 80% above the full Boltzmann equation in our tests.", "The wire is a square one along a, the best of three directions at right angles, whose walls scatter every electron diffusely. Wires in other directions may differ: in our two tests on cubic metals, they gave up to 7% more in NiAl, and about twice as much in ReO₃.", "The mean free path isn't scaled to the converged plasma energy, and its convergence with the mesh for the Fermi surface wasn't checked. With an eighth of the points on the mesh for the Fermi surface, the resistivity comes out within 1%, and the wire's differs by under 1%. The full mesh's density of states is within 3% of the converged one. The phonons' own mesh wasn't refined. The phonons were calculated directly at none of the wavevectors that would double the primitive cell, so an instability there could be missed."]}, "run_times": {"this_property": ["r²SCAN single point (17 atoms, 48 k-points): 9 s on 4 vCPUs (AMD EPYC).", "r²SCAN single point (17 atoms, 405 k-points): 15 s on 16 vCPUs (Intel Xeon).", "r²SCAN relaxation (17 atoms, 192 k-points, 3 steps): 9 s on 16 vCPUs (AMD EPYC).", "r²SCAN DFPT electron–phonon coupling with its ground state, Boltzmann resistivity and Eliashberg equations (17 atoms, 243 k-points, 9-point q-mesh, 4,608-point fine k- and q-mesh): 61 min on 60 vCPUs (AMD EPYC).", "Together these used 62 vCPU-hours."]}}